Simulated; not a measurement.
{"material": "amorphous Al₀.₅Ti₀.₅O₁.₀₇N₀.₄₆ on Ge₇Sn", "family": "amorphous insulators on silicon, germanium and other cubic channels", "design": {"channel": "Ge7Sn", "host": "Al", "guest": "Ti", "share": 0.5, "nitrogen": 0.3}, "what": "one cell of amorphous Al₀.₅Ti₀.₅O₁.₀₇N₀.₄₆", "formula": "Al23Ti23N21O49", "method": "Quenched from the melt with the learned potential PET-MAD, which also gave the vibrations, and relaxed with its cell in r²SCAN (our DFT code). The gap with vibrations is from one snapshot, so its difference from the gap at rest is noisy. A gap is at Γ. It passes over one filled level for every 20 anions, and up to as many empty ones that are spread over fewer than ten atoms. The optical permittivity is from r²SCAN in VASP.", "check_against_measurements": {"summary": "This method failed its check, against internal photoemission from one group on 12 channels and photoemission from seven groups on silicon. Between channels, a change in the insulator's conduction edge over the channel's valence edge was 0.68 eV off (root mean square), where 0.5 was allowed and predicting no change gives 0.70. A change of insulator was 0.69 eV off for electrons, against 0.64, and 0.87 for holes, against 0.92. Without silica, both were about twice as far off as predicting no change. Against internal photoemission, the conduction edges of insulators other than silica lay 0.5 eV too low on silicon, on average, and 0.5 eV too high on germanium. Barriers for holes were 0.7 eV too high on average, and Al₂O₃'s and HfO₂'s on silicon 0.9 to 2.3 eV too high. Nine of the alloy channels weren't compared, SiGe among them. The channel's gap, which the barrier for electrons subtracts, is unchecked, as are the density, the permittivity and the bonds.", "properties": {}}, "caveats": ["By our own rule, a cell is partly crystallised if its cations' strongest Bragg peak is over half a perfect crystal's. Glassy ones have 0.15 to 0.4 of it, and some lie between.", "The hybrid's gaps of these glasses can miss those of real films by about 2 eV either way. Silica's is 9.9 eV against a measured 8.9 (Afanas'ev and Stesmans, 2000)."], "quench_ps": 14.1, "partly_crystallised": false, "density_g_cm3": 3.235, "optical_permittivity_zz": 4.519, "gap_ev": {"r2scan": 2.43, "hse06": 3.463, "dielectric_dependent_pbe0": 3.976, "dielectric_dependent_pbe0_with_vibrations": 4.21}, "cations": {"Al": {"anions_around": 4.217, "median_bond_angstrom": 1.818}, "Ti": {"anions_around": 5.174, "median_bond_angstrom": 1.962}}, "largest_force_left_ev_angstrom": 0.041, "structure_from_learned_potential": {"lattice_angstrom": [[11.296, 0.0, 0.0], [0.0, 11.296, 0.0], [0.0, 0.0, 11.296]], "sites_fractional": [["N", 0.1275, 0.7568, 0.381], ["Al", 0.1483, 0.8639, 0.2524], ["N", 0.7523, 0.4496, 0.8915], ["N", 0.9735, 0.382, 0.837], ["Al", 0.4257, 0.7676, 0.4868], ["O", 0.9671, 0.6053, 0.0316], ["Ti", 0.4907, 0.8035, 0.9182], ["Ti", 0.9741, 0.6809, 0.4202], ["Ti", 0.6735, 0.7068, 0.1195], ["O", 0.0889, 0.3911, 0.0826], ["O", 0.0712, 0.9186, 0.5556], ["Al", 0.9577, 0.7668, 0.0319], ["O", 0.4292, 0.0413, 0.3747], ["Ti", 0.9367, 0.0209, 0.1391], ["O", 0.8765, 0.2489, 0.334], ["Ti", 0.5195, 0.4478, 0.1378], ["Al", 0.2959, 0.8692, 0.7582], ["Ti", 0.6999, 0.5106, 0.5506], ["N", 0.8955, 0.6702, 0.799], ["Ti", 0.3168, 0.3798, 0.3677], ["N", 0.4834, 0.4303, 0.7563], ["N", 0.5056, 0.9699, 0.9612], ["O", 0.1211, 0.2174, 0.7081], ["O", 0.6141, 0.9639, 0.2366], ["O", 0.019, 0.8661, 0.1508], ["Ti", 0.4782, 0.1851, 0.292], ["O", 0.4489, 0.2666, 0.4288], ["N", 0.0235, 0.6623, 0.5757], ["Ti", 0.3697, 0.0639, 0.0066], ["N", 0.6084, 0.0563, 0.698], ["O", 0.8381, 0.4406, 0.6355], ["Ti", 0.0895, 0.1375, 0.3182], ["N", 0.6089, 0.6904, 0.8959], ["O", 0.9394, 0.5012, 0.4231], ["O", 0.7787, 0.085, 0.1522], ["O", 0.5107, 0.7734, 0.0892], ["O", 0.4645, 0.5779, 0.2063], ["Al", 0.5811, 0.9049, 0.6477], ["Ti", 0.7841, 0.1255, 0.3182], ["N", 0.1918, 0.2727, 0.3608], ["O", 0.7155, 0.4141, 0.4006], ["Al", 0.4048, 0.7183, 0.1933], ["Al", 0.2313, 0.1744, 0.8156], ["N", 0.244, 0.7453, 0.1613], ["Al", 0.2145, 0.8038, 0.0103], ["Al", 0.5996, 0.3173, 0.4565], ["Ti", 0.6066, 0.0422, 0.0941], ["O", 0.7107, 0.8352, 0.6981], ["O", 0.9277, 0.0224, 0.3168], ["O", 0.9365, 0.0288, 0.9586], ["N", 0.0743, 0.8129, 0.9205], ["Al", 0.0409, 0.255, 0.0343], ["O", 0.6751, 0.5432, 0.1029], ["O", 0.2456, 0.3486, 0.8269], ["Ti", 0.7419, 0.1244, 0.635], ["Al", 0.8261, 0.1414, 0.9232], ["O", 0.0866, 0.4049, 0.6052], ["O", 0.8065, 0.2024, 0.7773], ["O", 0.6578, 0.5795, 0.7031], ["O", 0.7562, 0.6429, 0.4913], ["Al", 0.973, 0.5019, 0.5745], ["Al", 0.1624, 0.7905, 0.5378], ["O", 0.6334, 0.2008, 0.3328], ["Al", 0.181, 0.6398, 0.2775], ["Al", 0.2895, 0.0138, 0.4461], ["N", 0.1878, 0.0059, 0.3182], ["N", 0.5437, 0.4631, 0.5177], ["N", 0.0396, 0.1428, 0.491], ["O", 0.2001, 0.7676, 0.6903], ["Ti", 0.402, 0.3519, 0.8707], ["O", 0.8699, 0.8259, 0.4348], ["Ti", 0.9274, 0.9838, 0.4851], ["O", 0.2667, 0.5245, 0.3251], ["Ti", 0.5911, 0.516, 0.8632], ["Al", 0.0055, 0.5007, 0.1429], ["N", 0.1972, 0.0048, 0.78], ["Ti", 0.7327, 0.7039, 0.7761], ["O", 0.3006, 0.391, 0.5378], ["O", 0.6891, 0.7367, 0.2738], ["O", 0.3271, 0.7808, 0.9013], ["Al", 0.55, 0.0885, 0.8436], ["O", 0.8685, 0.4371, 0.1869], ["Al", 0.716, 0.7754, 0.4252], ["Al", 0.1017, 0.9941, 0.9221], ["O", 0.6731, 0.1149, 0.9454], ["Al", 0.8536, 0.4031, 0.3388], ["N", 0.5758, 0.8484, 0.49], ["Al", 0.5218, 0.9176, 0.3491], ["O", 0.4547, 0.8622, 0.7386], ["O", 0.8756, 0.2616, 0.0124], ["N", 0.4656, 0.1201, 0.1272], ["O", 0.1036, 0.5601, 0.8083], ["Ti", 0.4157, 0.4903, 0.6055], ["O", 0.309, 0.8724, 0.5195], ["O", 0.1349, 0.1618, 0.9421], ["Ti", 0.9296, 0.5308, 0.8868], ["O", 0.4216, 0.3375, 0.2275], ["O", 0.0349, 0.6022, 0.2517], ["O", 0.9123, 0.0389, 0.6481], ["N", 0.038, 0.1392, 0.1536], ["Ti", 0.0595, 0.7046, 0.7649], ["O", 0.6433, 0.3192, 0.1186], ["N", 0.4737, 0.4528, 0.9814], ["Al", 0.1111, 0.3934, 0.7606], ["O", 0.385, 0.645, 0.5655], ["O", 0.2319, 0.9638, 0.0267], ["Al", 0.8297, 0.3563, 0.7706], ["O", 0.4255, 0.793, 0.328], ["O", 0.7698, 0.052, 0.4741], ["O", 0.2534, 0.1156, 0.5593], ["Ti", 0.7652, 0.3893, 0.0609], ["O", 0.6837, 0.2571, 0.5743], ["Ti", 0.0842, 0.0633, 0.6467], ["Ti", 0.1611, 0.2593, 0.5282], ["O", 0.8016, 0.7826, 0.0553], ["N", 0.3997, 0.1705, 0.8717]]}, "structure_after_r2scan": {"lattice_angstrom": [[11.098, 0.049, -0.07], [0.049, 11.36, -0.118], [-0.07, -0.118, 11.401]], "sites_fractional": [["N", 0.1315, 0.7545, 0.3827], ["Al", 0.1459, 0.8598, 0.2546], ["N", 0.7503, 0.4479, 0.8887], ["N", 0.9729, 0.381, 0.8359], ["Al", 0.4291, 0.7696, 0.4815], ["O", 0.9672, 0.6025, 0.0317], ["Ti", 0.4936, 0.8058, 0.9181], ["Ti", 0.9777, 0.6792, 0.4203], ["Ti", 0.6743, 0.7071, 0.1205], ["O", 0.0913, 0.3891, 0.088], ["O", 0.0775, 0.9201, 0.5545], ["Al", 0.9584, 0.7641, 0.0316], ["O", 0.4262, 0.0421, 0.375], ["Ti", 0.9359, 0.0186, 0.137], ["O", 0.8753, 0.2457, 0.3301], ["Ti", 0.5175, 0.4474, 0.1391], ["Al", 0.2965, 0.8679, 0.762], ["Ti", 0.6994, 0.5119, 0.5495], ["N", 0.8943, 0.667, 0.798], ["Ti", 0.3145, 0.3783, 0.3701], ["N", 0.4759, 0.4368, 0.7575], ["N", 0.5066, 0.9725, 0.9615], ["O", 0.1216, 0.2163, 0.7093], ["O", 0.616, 0.9765, 0.2409], ["O", 0.0186, 0.8642, 0.1496], ["Ti", 0.4737, 0.1828, 0.2931], ["O", 0.4459, 0.2661, 0.4292], ["N", 0.0249, 0.6609, 0.5753], ["Ti", 0.3664, 0.0657, 0.004], ["N", 0.6096, 0.0575, 0.6982], ["O", 0.8384, 0.4418, 0.6345], ["Ti", 0.0859, 0.1345, 0.3175], ["N", 0.6117, 0.6914, 0.8956], ["O", 0.9416, 0.4985, 0.4216], ["O", 0.7783, 0.0866, 0.1484], ["O", 0.5119, 0.7761, 0.0881], ["O", 0.4649, 0.5807, 0.2048], ["Al", 0.5816, 0.9062, 0.6481], ["Ti", 0.7806, 0.1223, 0.3154], ["N", 0.1896, 0.267, 0.364], ["O", 0.7151, 0.4131, 0.4026], ["Al", 0.4073, 0.7218, 0.1914], ["Al", 0.231, 0.1756, 0.8197], ["N", 0.243, 0.7442, 0.1613], ["Al", 0.215, 0.8036, 0.0118], ["Al", 0.5998, 0.3155, 0.4572], ["Ti", 0.6064, 0.0461, 0.0926], ["O", 0.7126, 0.8363, 0.6996], ["O", 0.9252, 0.0199, 0.3122], ["O", 0.936, 0.0289, 0.9572], ["N", 0.0733, 0.8102, 0.9204], ["Al", 0.0436, 0.253, 0.0398], ["O", 0.6747, 0.5441, 0.0981], ["O", 0.2428, 0.3482, 0.8337], ["Ti", 0.7434, 0.1239, 0.6335], ["Al", 0.8264, 0.1439, 0.9212], ["O", 0.0854, 0.4015, 0.6062], ["O", 0.8074, 0.2027, 0.7769], ["O", 0.6523, 0.5782, 0.7021], ["O", 0.7525, 0.6449, 0.4927], ["Al", 0.9738, 0.5018, 0.5722], ["Al", 0.1675, 0.7882, 0.5394], ["O", 0.6314, 0.2042, 0.3341], ["Al", 0.1839, 0.6385, 0.2766], ["Al", 0.288, 0.0109, 0.4479], ["N", 0.1825, 0.0019, 0.3223], ["N", 0.5412, 0.4602, 0.519], ["N", 0.0331, 0.1426, 0.4889], ["O", 0.2008, 0.7674, 0.6915], ["Ti", 0.4032, 0.3527, 0.8692], ["O", 0.8759, 0.8245, 0.4332], ["Ti", 0.9328, 0.9886, 0.482], ["O", 0.2663, 0.5212, 0.3248], ["Ti", 0.5905, 0.5193, 0.8656], ["Al", 0.0051, 0.5004, 0.1439], ["N", 0.1953, 0.004, 0.7829], ["Ti", 0.7308, 0.7038, 0.7714], ["O", 0.2997, 0.3958, 0.5364], ["O", 0.6892, 0.7401, 0.2744], ["O", 0.3278, 0.7817, 0.9018], ["Al", 0.5499, 0.0883, 0.8433], ["O", 0.8678, 0.4368, 0.188], ["Al", 0.7197, 0.7772, 0.4256], ["Al", 0.0998, 0.9931, 0.9239], ["O", 0.6721, 0.1189, 0.9464], ["Al", 0.8532, 0.3999, 0.3372], ["N", 0.579, 0.8522, 0.4898], ["Al", 0.5254, 0.9218, 0.3494], ["O", 0.4569, 0.8644, 0.7421], ["O", 0.8777, 0.263, 0.0118], ["N", 0.461, 0.1233, 0.1255], ["O", 0.1046, 0.5586, 0.8077], ["Ti", 0.4132, 0.4963, 0.6042], ["O", 0.3117, 0.8727, 0.5196], ["O", 0.1388, 0.1611, 0.9462], ["Ti", 0.9317, 0.5296, 0.8848], ["O", 0.4223, 0.3389, 0.2307], ["O", 0.0337, 0.6036, 0.2519], ["O", 0.9159, 0.0395, 0.6465], ["N", 0.0385, 0.1359, 0.1531], ["Ti", 0.0599, 0.702, 0.7648], ["O", 0.6444, 0.3212, 0.1211], ["N", 0.475, 0.4528, 0.9813], ["Al", 0.1104, 0.3891, 0.7591], ["O", 0.3858, 0.6496, 0.5587], ["O", 0.231, 0.9628, 0.0278], ["Al", 0.827, 0.356, 0.7666], ["O", 0.4287, 0.7971, 0.3252], ["O", 0.77, 0.0525, 0.4717], ["O", 0.2499, 0.1111, 0.5622], ["Ti", 0.7647, 0.3904, 0.0595], ["O", 0.6838, 0.2567, 0.5759], ["Ti", 0.0907, 0.0582, 0.6508], ["Ti", 0.1556, 0.2544, 0.5287], ["O", 0.8012, 0.7826, 0.0562], ["N", 0.3999, 0.1702, 0.8706]]}, "run_times": ["r²SCAN and HSE06 on the channel's crystal in our DFT code (8 atoms): 55 s on 16 vCPUs (Intel Xeon).", "melt, quench and vibrations of the glass with PET-MAD, 6 runs (116 atoms): 3,328 to 3,561 s each on 4 vCPUs (AMD EPYC).", "r²SCAN relaxation of the glass in our DFT code, 6 runs (116 atoms): 139 to 421 s each on 16 vCPUs (AMD EPYC, Intel Xeon).", "levels of the glass in our DFT code, once with HSE06 and twice with dielectric-dependent PBE0, 6 runs (116 atoms): 267 to 682 s each on 16 vCPUs (AMD EPYC, Intel Xeon).", "melt and quench of the insulator on the channel with PET-MAD, 10 runs (253 atoms): 645 to 1,975 s each on 16 vCPUs (AMD EPYC, Intel Xeon).", "r²SCAN relaxation of the stack in our DFT code, 10 runs (253 atoms): 251 to 527 s each on 16 vCPUs (AMD EPYC, Intel Xeon)."]}